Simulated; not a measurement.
{"formula": "Zr6Mn2Au", "space_group": "Immm", "property": "Bader charges", "method": {"name": "r²SCAN, with Bader's analysis of the density", "program": "our DFT code", "known_error": "In our tests on over 100 crystals, our DFT code's and VASP's mean charges of an element differed by 0.01 e in the median, and by about 0.3 e at most, in perchlorates, where our DFT code's match a calculation with all the electrons."}, "notes": ["Sites are numbered by element in the order of the structure's list, and are given only where an element's atoms differ by 0.05 e or more.", "A Bader charge is not an oxidation state: in a salt it's usually smaller, and in an alloy it also counts how the atoms share the space.", "Our own script averages the atoms' charges, and gives any maximum of the density on a bond between two like atoms of a non-metal or metalloid to those atoms.", "Electrons between the atoms, as in an electride, count as an atom's unless the density has a maximum there.", "The values leave out spin–orbit coupling.", "The remaining notes are on the crystal's structure and ground state.", "r²SCAN can give a metal moments that are too large, or that the real one lacks, and can choose the wrong order."], "structure": {"cell": {"a": 8.712, "b": 8.679, "c": 9.789}, "sites": [["Zr", "8l", 0, 0.3014, 0.2387], ["Zr", "8m", 0.2056, 0, 0.1724], ["Zr", "8n", 0.295, 0.3115, 0], ["Mn", "4g", 0, 0.1508, 0], ["Mn", "4i", 0, 0, 0.3696], ["Au", "2b", 0, 0.5, 0.5], ["Au", "2d", 0.5, 0, 0.5]], "relaxed_in": "r²SCAN", "starting_structure": "a calculated one from the Alexandria database"}, "values": {"mean_charges_e": {"Zr": 0.91, "Mn": -1.59, "Au": -2.28}, "charges_of_unlike_sites_e": {"Zr1": 0.84, "Zr2": 0.85, "Zr3": 1.04, "Mn1": -1.4, "Mn2": -1.77, "Au1": -2.5, "Au2": -2.06}, "mean_basin_volumes_Å3": {"Zr": 18.7, "Mn": 21.2, "Au": 30.4}}, "ground_state": {"method": "r²SCAN", "program": "our DFT code", "energy_above_hull_meV_per_atom": 118, "magnetic_order": "ferromagnetic"}, "run_times": {"this_property": ["Our DFT code, r²SCAN single point with Bader charges (18 atoms, 256 k-points, spin-polarised): 84 s on 16 vCPUs (Intel Xeon)."]}}